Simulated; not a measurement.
{"subject": "Diffusion of one Bi adatom at a close-packed step of V(110)", "series": ["Adatoms at a close-packed step of V(110), in which the adatom changes", "Bi adatoms at a close-packed step of metals' bcc (110) faces, in which the substrate's metal changes"], "substrate": "The cell has V₈₀ and one adatom, in 10.25 × 11.07 Å at 90°, and is 24.1 Å high. It was cut from the bcc crystal (a = 2.959 Å in PBEsol), with close-packed rows along x, and its lowest 40 atoms are held. The slab is the vicinal (5 4 1) face, whose straight steps have no kinks and lie only four or five rows apart. In PBEsol the slab's moments of over 0.3 μB are all parallel. The clean slab was relaxed in each semilocal method, also from one random shake, which found nothing lower by over 0.02 eV. No other reconstruction was tried, whatever the real face does.", "method": {"PBEsol": "Plane-wave PAW in the DFT code, with a cutoff of 420 eV (the middle of a smooth one), 3 × 3 k-points centred on Γ, Gaussian smearing of 0.15 eV extrapolated to zero, and a dipole correction. Spin is collinear, with a free moment. Each site and saddle is converged to 0.03 eV/Å on DFT's own forces, and each saddle's DFT curvature along its path is negative or nearly zero, unless a doubt says otherwise. Forces had an SCF tolerance of 1e-6 eV an atom, which is looser than the default. Each energy had the default, and the program's search for lower electronic states. In a magnetic slab that search keeps the order of the slab's moments.", "r²SCAN+rVV10": "Converged in the same way at its own lattice constant (+0.6%), with a cutoff of 450 eV. PBEsol's points didn't give its barriers, so it had a search of its own, from those paths.", "RPBE": "Converged in the same way at its own lattice constant (+2.1%), with a cutoff of 420 eV. Its points began at PBEsol's, and it had no search of its own for other sites or paths.", "search": "The learned potential PET-OMat-S v1.0.0 and then PET-MAD-S v1.6.0, corrected to this case's 62 PBEsol points, proposed the structures. From 21 unlike places it found 4 sites and traced 5 paths between sites, and 2 exchanges with one surface atom, of which DFT followed the lowest if it came within about 0.6 eV of the hops. Every energy here is DFT's, but which sites a saddle joins, and the stability of each point in other directions, rest on that corrected potential.", "left_out": "The energies have no zero-point or thermal part, and no spin–orbit coupling. The cell is neutral, and the surface has no defects but those named."}, "known_errors": ["Against 5 measured barriers along steps, r²SCAN+rVV10's median error is 35% (0.27 eV), and against 10 measured Ehrlich–Schwoebel barriers it is 0.15 eV (120% of their mean size), with 0.68 eV the worst. PBEsol's are 39% and 136%, and RPBE's 30% and 98%. Always guessing the median measured value would err by 18% and 0.05 eV (44%), so both miss our marks. It was noticed afterwards that one measured descent probably counts from a trap at the step's brink. Counted so, r²SCAN+rVV10's median error falls to 0.10 eV (85%), which still misses. Real steps have kinks, at which descent can be easier. On flat faces, mostly of metals, r²SCAN+rVV10's barriers have a median error of 26% against 87 measurements, which misses our mark of 20%.", "Against 26 measured adsorption energies of metal atoms, nearly all on metals, r²SCAN+rVV10's median error is 26% (0.53 eV; always guessing the measured median gives 15%), and it binds too strongly in 21. That misses our mark of 10%.", "A harder search from other starts, begun on another potential, was made for 7 random cases of this sort (1 slower one had not ended, and may do worse). It changed none of 27 barriers by over 0.03 eV, and 1 more had a value in only one of the searches. Rearranged structures are only met by chance, and it met one over 0.1 eV below the usual search's lowest in none of those cases.", "In 4 random cases at steps, one more layer with a finer k-mesh and more vacuum changed barriers by a mean of 0.02 eV (4% of their mean size) and at most 0.05 eV, and adsorption energies by a mean of 0.01 eV (1% or less of their mean size) and at most 0.01 eV. It changed one case's Ehrlich–Schwoebel barriers by more, from +0.09 to -0.06 eV by a hop, and from -0.07 to -0.16 by exchange. Wider terraces weren't tried. "], "meanings": "An adsorption energy is from the clean slab and the free atom, and is negative where the atom binds. The terrace's hop runs along the step, between the first and second rows behind the edge's own. A barrier for descending counts from the lowest site at the brink, or from the terrace's if the brink has none. An Ehrlich–Schwoebel barrier is the descent's saddle less that of the terrace's hop. In an exchange the adatom takes the place of an atom of the edge, and pushes it out to the step's foot. Exchange on the terrace and along the foot isn't covered, though on some (100) faces it is the terrace's easier move.", "doubts": ["Some of these results are doubtful; see the notes after them."], "energies_eV": {"barrier for hopping on the terrace": {"PBEsol": 0.081, "RPBE": 0.112}, "barrier for hopping along the step's foot": {"PBEsol": 0.356, "r²SCAN+rVV10": 0.382, "RPBE": 0.295}, "barrier for descending by a hop": {"PBEsol": 1.013, "r²SCAN+rVV10": 1.072, "RPBE": 0.907}, "Ehrlich–Schwoebel barrier, by a hop": {"PBEsol": 0.938, "r²SCAN+rVV10": 0.997, "RPBE": 0.853}, "barrier for descending by exchange": {"PBEsol": 0.4, "r²SCAN+rVV10": 0.256, "RPBE": 0.362}, "Ehrlich–Schwoebel barrier, by exchange": {"PBEsol": 0.324, "r²SCAN+rVV10": 0.181, "RPBE": 0.309}, "energy at the step's foot, from the terrace": {"PBEsol": -0.758, "RPBE": -0.524}, "adsorption energy at the step's foot": {"PBEsol": -5.128, "r²SCAN+rVV10": -4.63, "RPBE": -4.103}}, "agreement_between_methods": ["The barrier for hopping along the step's foot spans 0.087 eV among these 3 methods, or 25% of their mean size.", "The adsorption energy at the step's foot spans 1.025 eV among these 3 methods, or 22% of their mean size.", "Of descent by a hop and descent by exchange, descent by exchange is lower in PBEsol, r²SCAN+rVV10 and RPBE.", "They agree on the sign of each energy that more than one of them gives."], "rates_per_second": {"about": "At 25, 100, 250 and 400 °C, for crossing one copy of that saddle from the site that its barrier counts from, by transition-state theory with no tunnelling or recrossing. Every method takes PBEsol's prefactors, which treat the adatom alone, on a held slab, as a quantum harmonic oscillator. The prefactors haven't been checked against measurements, and an error of 0.1 eV in a barrier changes a rate 49-fold at 25 °C and 5.6-fold at 400 °C.", "hopping on the terrace": {"prefactor": "9.2e11, 9.2e11, 9.2e11, 9.2e11 (from vibrations of 1.0, 1.6 and 3.3 THz at the site, and 1.7 and 3.4 THz across the saddle)", "note": "The barrier is under 3 kT from 100 °C in PBEsol, and from 250 °C in RPBE. The motion is then no longer by separate hops, and the rate is only a scale.", "PBEsol": "3.9e10, 7.4e10, 1.5e11, 2.3e11", "r²SCAN+rVV10": "5.3e7, 3.8e8, 3.5e9, 1.2e10", "RPBE": "1.2e10, 2.8e10, 7.7e10, 1.3e11", "fastest_over_slowest": "7.5e2, 2.0e2, 43, 19"}, "hopping along the step's foot": {"prefactor": "1.4e12, 1.4e12, 1.4e12, 1.4e12 (from vibrations of 1.4, 2.5 and 2.9 THz at the site, and 2.3 and 3.0 THz across the saddle)", "PBEsol": "1.4e6, 2.2e7, 5.3e8, 3.1e9", "r²SCAN+rVV10": "5.0e5, 9.9e6, 3.0e8, 2.0e9", "RPBE": "1.5e7, 1.5e8, 2.1e9, 8.9e9", "fastest_over_slowest": "30, 15, 6.9, 4.5"}, "descending by a hop": {"prefactor": "1.5e12, 1.5e12, 1.5e12, 1.5e12 (from vibrations of 1.3, 1.7 and 3.3 THz at the site, and 1.4 and 3.4 THz across the saddle)", "PBEsol": "1.2e-5, 3.2e-2, 2.7e2, 4.0e4", "r²SCAN+rVV10": "1.2e-6, 5.1e-3, 7.2e1, 1.4e4", "RPBE": "7.1e-4, 8.6e-1, 2.8e3, 2.5e5", "fastest_over_slowest": "6.2e2, 1.7e2, 39, 17"}, "descending by exchange": {"prefactor": "9.2e11, 9.2e11, 9.2e11, 9.2e11 (assumed to be that for hopping on the terrace, so these rates may be tenfold off or more)", "PBEsol": "1.6e5, 3.6e6, 1.3e8, 9.3e8", "r²SCAN+rVV10": "4.3e7, 3.2e8, 3.1e9, 1.1e10", "RPBE": "7.0e5, 1.2e7, 3.0e8, 1.8e9", "fastest_over_slowest": "2.7e2, 88, 24, 12"}}, "sites_and_saddles_in_PBEsol": {"terrace site": {"nearest_neighbours_A": "1 V at 2.72, 1 V at 2.74, 1 V at 3.02, 1 V at 3.04", "distance_beyond_the_edge's_row_A": -3.58, "height_over_the_edge's_row_A": 2.36, "most_displaced_atom_of_the_slab": "V, by 0.09 Å", "adatom's_Bader_charge_e": -0.47, "adatom's_Hirshfeld_moment_muB_along_the_top_layer's": 0.0, "change_in_the_work_function_eV": -0.04, "atoms_around_the_adatom_A": "Bi 0.00 0.00 0.00; V 0.91 0.81 -2.44; V -0.88 -1.69 -1.96; V -1.68 0.78 -2.39; V 1.66 -1.65 -1.94; V 0.08 3.11 -2.76; V 0.01 -0.78 -4.13"}, "saddle on the terrace": {"energy_over_the_terrace_site_eV": 0.081, "nearest_neighbours_A": "1 V at 2.70, 1 V at 2.72, 1 V at 3.17, 1 V at 3.24", "distance_beyond_the_edge's_row_A": -3.56, "height_over_the_edge's_row_A": 2.36, "most_displaced_atom_of_the_slab": "V, by 0.27 Å", "adatom's_Bader_charge_e": -0.47, "adatom's_Hirshfeld_moment_muB_along_the_top_layer's": 0.0, "change_in_the_work_function_eV": -0.04, "adatom's_rough_share_of_the_motion_along_the_path": 0.97, "atoms_around_the_adatom_A": "Bi 0.00 0.00 0.00; V -0.42 0.94 -2.50; V 0.51 -1.77 -1.99; V -2.01 -1.55 -1.90; V 2.13 0.74 -2.33; V -2.92 0.80 -2.40; V 3.01 -1.66 -1.95"}, "site at the brink": {"energy_over_the_terrace_site_eV": 0.005, "nearest_neighbours_A": "1 V at 2.74, 1 V at 2.78, 1 V at 2.87, 1 V at 3.04", "distance_beyond_the_edge's_row_A": -1.03, "height_over_the_edge's_row_A": 2.26, "most_displaced_atom_of_the_slab": "V, by 0.33 Å", "adatom's_Bader_charge_e": -0.52, "adatom's_Hirshfeld_moment_muB_along_the_top_layer's": 0.0, "change_in_the_work_function_eV": 0.06, "atoms_around_the_adatom_A": "Bi 0.00 0.00 0.00; V -0.41 -1.75 -2.07; V 1.22 0.91 -2.33; V -1.40 0.91 -2.33; V 1.99 -1.30 -1.89; V -2.97 -1.22 -1.96; V 0.37 -0.68 -4.10"}, "saddle of the descent by a hop": {"energy_over_the_terrace_site_eV": 1.018, "nearest_neighbours_A": "1 V at 2.65, 1 V at 2.68", "distance_beyond_the_edge's_row_A": 1.14, "height_over_the_edge's_row_A": 2.01, "most_displaced_atom_of_the_slab": "V, by 0.13 Å", "adatom's_Bader_charge_e": -0.37, "adatom's_Hirshfeld_moment_muB_along_the_top_layer's": 0.0, "change_in_the_work_function_eV": 0.17, "adatom's_rough_share_of_the_motion_along_the_path": 0.93, "atoms_around_the_adatom_A": "Bi 0.00 0.00 0.00; V 1.30 0.78 -2.18; V -1.32 0.67 -2.24; V 0.34 -0.89 -3.72; V 0.32 3.05 -2.47; V 3.74 0.72 -2.12"}, "saddle of the descent by exchange": {"energy_over_the_terrace_site_eV": 0.404, "nearest_neighbours_A": "1 V at 2.75, 1 V at 2.79, 1 V at 2.81, 1 V at 2.97, 1 V at 3.13", "distance_beyond_the_edge's_row_A": -0.65, "height_over_the_edge's_row_A": 1.73, "most_displaced_atom_of_the_slab": "V, by 1.30 Å, with its neighbours 1 V at 1.97 Å", "adatom's_Bader_charge_e": -0.67, "adatom's_Hirshfeld_moment_muB_along_the_top_layer's": 0.0, "change_in_the_work_function_eV": 0.02, "adatom's_rough_share_of_the_motion_along_the_path": 0.24, "atoms_around_the_adatom_A": "Bi 0.00 0.00 0.00; V -0.25 -2.26 -1.55; V -1.23 1.59 -1.94; V 1.52 1.45 -1.87; V 2.38 -0.94 -1.51; V -2.61 -0.73 -1.58; V 0.63 -0.21 -3.47; V -1.95 -0.13 -3.65"}, "site at the step's foot": {"energy_over_the_terrace_site_eV": -0.758, "nearest_neighbours_A": "1 V at 2.76, 2 V at 2.84, 1 V at 3.02, 1 V at 3.04, 1 V at 3.19", "distance_beyond_the_edge's_row_A": 2.54, "height_over_the_edge's_row_A": 0.45, "most_displaced_atom_of_the_slab": "V, by 0.21 Å", "adatom's_Bader_charge_e": -0.59, "adatom's_Hirshfeld_moment_muB_along_the_top_layer's": 0.0, "change_in_the_work_function_eV": 0.0, "atoms_around_the_adatom_A": "Bi 0.00 0.00 0.00; V -0.66 -1.68 -2.09; V -0.74 2.60 -0.86; V 1.05 0.81 -2.52; V -1.59 0.81 -2.43; V 1.84 2.25 -0.90; V 1.92 -1.58 -2.00; V -3.24 2.30 -0.92; V -3.19 -1.56 -2.05"}, "saddle along the step's foot": {"energy_over_the_terrace_site_eV": -0.402, "nearest_neighbours_A": "1 V at 2.78, 1 V at 2.81, 1 V at 2.85, 1 V at 3.08, 1 V at 3.09", "distance_beyond_the_edge's_row_A": 2.6, "height_over_the_edge's_row_A": 0.49, "most_displaced_atom_of_the_slab": "V, by 0.16 Å", "adatom's_Bader_charge_e": -0.54, "adatom's_Hirshfeld_moment_muB_along_the_top_layer's": 0.0, "change_in_the_work_function_eV": 0.01, "adatom's_rough_share_of_the_motion_along_the_path": 0.86, "atoms_around_the_adatom_A": "Bi 0.00 0.00 0.00; V -0.09 0.89 -2.63; V 0.86 -1.63 -2.13; V 0.71 2.61 -0.91; V -1.70 -1.53 -2.07; V -1.72 2.39 -0.95; V 2.46 0.87 -2.49; V -2.62 0.85 -2.56"}}, "clean_surface": {"work_function_eV": {"PBEsol": 4.48, "r²SCAN+rVV10": 4.45, "RPBE": 4.24}, "largest_Hirshfeld_moment_of_an_atom_muB": {"PBEsol": 0.64, "r²SCAN+rVV10": 2.31, "RPBE": 1.67}}, "free_atom": {"moment_muB": {"PBEsol": 3.0, "r²SCAN+rVV10": 3.0, "RPBE": 3.0}}, "notes_on_the_results": {"doubts": ["The search in r²SCAN+rVV10 ended with a site or path that DFT hadn't converged and that might change a barrier.", "The search met a structure in which the atom has gone beneath the surface, or displaced or reacted with its atoms, and which is 0.04 eV lower in r²SCAN+rVV10. So any barriers are those of a metastable adatom, and the barrier to that structure, which wasn't calculated, may be lower.", "The separate search in r²SCAN+rVV10 gave a lower barrier for descending by exchange. Its saddle isn't quite PBEsol's, so the difference may be a missed path's, and not the functional's.", "For the clean slab, the program warned in RPBE of saddle point.", "For the saddle of the descent by exchange, the program warned in RPBE that it couldn't confirm the electronic state as the lowest."]}, "run_times": ["r²SCAN+rVV10 relaxation of a bulk metal in the DFT code (1 atoms): 10 s on 8 vCPUs (AMD EPYC).", "r²SCAN+rVV10 relaxation of a clean slab (80 atoms): 12,886 s on 16 vCPUs (AMD EPYC).", "PBEsol relaxation of a bulk metal in the DFT code (1 atoms): 11 s on 8 vCPUs (AMD EPYC).", "PBEsol relaxation of a clean slab, 2 runs (80 atoms): 578 to 2,533 s each on 16 vCPUs (Intel Xeon).", "search for sites and paths on the learned potential PET-OMat-S v1.0.0 (81 atoms): 187 s on 8 vCPUs (Intel Xeon).", "PBEsol single points that steer the search in the DFT code, 11 runs (81 atoms): 14 to 26 s each on one H100.", "search for sites and paths on the learned potential PET-MAD-S v1.6.0, corrected to the DFT points so far, 5 runs (81 atoms): 285 to 2,388 s each on 8 vCPUs (AMD EPYC, Intel Xeon).", "PBEsol points that settle a minimum, and its search for lower states, in the DFT code, 3 runs (81 atoms): 52 to 73 s each on one H100.", "PBEsol points that settle a saddle, and its search for lower states, in the DFT code, 6 runs (81 atoms): 57 to 132 s each on one H100.", "PBEsol single point of a clean slab, with the search for lower states, in the DFT code (80 atoms): 1,131 s on 16 vCPUs (Intel Xeon 6975P-C).", "PBEsol states of a free atom in the DFT code (1 atoms): 13 s on 8 vCPUs (AMD EPYC).", "PBEsol single points for the adatom's vibrations in the DFT code, 6 runs (81 atoms): 32 to 36 s each on one H100.", "r²SCAN+rVV10 single point of a clean slab, with the search for lower states, in the DFT code (80 atoms): 1,281 s on 16 vCPUs (AMD EPYC 9755).", "r²SCAN+rVV10 states of a free atom in the DFT code (1 atoms): 44 s on 8 vCPUs (AMD EPYC).", "r²SCAN+rVV10 points that settle a minimum, and its search for lower states, in the DFT code, 8 runs (81 atoms): 70 to 242 s each on one H100.", "r²SCAN+rVV10 points that settle a saddle, and its search for lower states, in the DFT code, 13 runs (81 atoms): 63 to 323 s each on one H100.", "r²SCAN+rVV10 single points that steer the search in the DFT code, 13 runs (81 atoms): 23 to 51 s each on one H100.", "search for sites and paths on the learned potential PET-MAD-S v1.6.0, corrected to the DFT points so far, 7 runs (81 atoms): 699 to 1,643 s each on 16 vCPUs (AMD EPYC, Intel Xeon).", "RPBE relaxation of a bulk metal in the DFT code (1 atoms): 10 s on 8 vCPUs (AMD EPYC).", "RPBE relaxation of a clean slab, 2 runs (80 atoms): 607 to 1,824 s each on 16 vCPUs (AMD EPYC 9755, Intel Xeon 6975P-C).", "RPBE single point of a clean slab, with the search for lower states, in the DFT code (80 atoms): 1,165 s on 16 vCPUs (Intel Xeon 6975P-C).", "RPBE states of a free atom in the DFT code (1 atoms): 14 s on 8 vCPUs (AMD EPYC).", "RPBE points that settle a minimum, and its search for lower states, in the DFT code, 3 runs (81 atoms): 70 to 147 s each on one H100.", "RPBE points that settle a saddle, and its search for lower states, in the DFT code, 4 runs (81 atoms): 68 to 126 s each on one H100."]}